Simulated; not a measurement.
{"formula": "Mg2NiIr3Ge4", "space_group": "P-4m2", "property": "electric field gradients and quadrupole couplings", "method": {"name": "r²SCAN", "program": "our DFT code", "known_error": "These runs use's own PAW data, which differ from the ground state's."}, "notes": ["The gradients are for atoms at rest. Vzz is the tensor's principal value of largest size. A coupling is the size of eQVzz/h, for the isotope's tabulated quadrupole moment Q (Stone, IAEA, INDC(NDS)-0833, 2021). A site's number counts its element's sites in the structure's order.", "Spin–orbit coupling is left out, which can move the gradients at and beside Ir. In our tests it moved some heavy elements' by next to nothing, and Bi's in Bi₂Se₃ by over half."], "caution": "Some of these results are doubtful; see the notes after them.", "values": {"sites": {"Mg": {"Vzz_1e21_V_per_m2": 0.71, "asymmetry": 0.1, "isotope": "25Mg", "quadrupole_coupling_size_MHz": 3.43, "highest_NQR_line_MHz": 1.03}, "Ni": {"Vzz_1e21_V_per_m2": 0.16, "asymmetry": 0.0, "isotope": "61Ni", "quadrupole_coupling_size_MHz": 0.612, "highest_NQR_line_MHz": 0.306}, "Ir1": {"Vzz_1e21_V_per_m2": 10.7, "asymmetry": 0.0, "Vzz_axis": "along c", "isotope": "191Ir", "quadrupole_coupling_size_MHz": 212, "highest_NQR_line_MHz": 106}, "Ir2": {"Vzz_1e21_V_per_m2": -20.3, "asymmetry": 0.18, "Vzz_axis": "along c (towards a neighbouring Ge)", "isotope": "191Ir", "quadrupole_coupling_size_MHz": 402, "highest_NQR_line_MHz": 202}, "Ge1": {"Vzz_1e21_V_per_m2": -6.22, "asymmetry": 0.0, "isotope": "73Ge", "quadrupole_coupling_size_MHz": 29.5, "highest_NQR_line_MHz": 4.91}, "Ge2": {"Vzz_1e21_V_per_m2": -6.2, "asymmetry": 0.0, "isotope": "73Ge", "quadrupole_coupling_size_MHz": 29.4, "highest_NQR_line_MHz": 4.9}, "Ge3": {"Vzz_1e21_V_per_m2": -8.8, "asymmetry": 0.74, "isotope": "73Ge", "quadrupole_coupling_size_MHz": 41.7, "highest_NQR_line_MHz": 6.63}}}, "structure": {"cell": {"a": 3.898, "c": 10.78}, "sites": [["Mg", "2g", 0, 0.5, 0.242], ["Ni", "1a", 0, 0, 0], ["Ir", "1b", 0.5, 0.5, 0], ["Ir", "2g", 0, 0.5, 0.6418], ["Ge", "1c", 0.5, 0.5, 0.5], ["Ge", "1d", 0, 0, 0.5], ["Ge", "2g", 0, 0.5, 0.867]], "relaxed_in": "r²SCAN", "starting_structure": "a guess, made by putting other elements into a known structure and scaling its cell"}, "ground_state": {"method": "r²SCAN", "program": "our DFT code", "energy_above_hull_meV_per_atom": 109, "magnetic_order": "none"}, "notes_on_the_results": {"notes": ["By Löwdin's projections in our DFT code, Ir1's d orbitals hold 8.20 electrons, and dxy + dx²−y² − (dxz + dyz)/2 − dz² is −0.08, with z along the axis of Vzz; Ir2's d orbitals hold 8.26 electrons, and dxy + dx²−y² − (dxz + dyz)/2 − dz² is +0.11, with z along the axis of Vzz. These counts move charge from anions to cations, so they compare only between sites with like neighbours, and to about 0.03 electron. A positive imbalance makes Vzz more positive, but uneven p orbitals, which aren't counted, often outweigh it.", "The gradient at Ir1 and Ir2 is less sure than the known error says.", "The gradient at Ni is less sure than the known error says. In our repeats of gradients over 0.3 × 10²¹ V/m² that passed our other checks, our DFT code's and VASP's sizes differed by over a quarter at 17 of 48 sites of Ni, against 4% of the sites of most other elements.", "At Mg, Ni, Ge1, Ge2 and Ge3, a coarser mesh of k-points may change the gradient by up to a quarter, or by 0.04 × 10²¹ V/m² where it is small."]}, "run_times": {"this_property": ["Our DFT code, r²SCAN single point with electric field gradients (10 atoms, 2,420 k-points): 58 s on 4 vCPUs (Intel Xeon).", "Our DFT code, r²SCAN single point with electric field gradients on a coarser k-mesh as a check (10 atoms, 1,152 k-points): 46 s on 4 vCPUs (Intel Xeon).", "Our DFT code, r²SCAN single point (10 atoms, 588 k-points): 46 s on 4 vCPUs (AMD EPYC).", "Together these used 10 vCPU-minutes."]}}